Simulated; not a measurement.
{"formula": "SrCa3Ge2", "space_group": "Pmc2_1", "property": "point defect", "of": {"defect": "interstitial H"}, "method": {"name": "HSE06 supercell at one k-point, with the atoms held where r²SCAN left them after a search in PBEsol, and corrected for its size", "program": "VASP 6.6.1, with our DFT code for the band gap and the permittivities, our DFT code for the step to the valence-band top, and pydefect 0.10.1 for the correction", "known_error": "Hydrogen's levels were 0.09 eV from measured ones on average in eight semiconductors. Any check of this hybrid's levels against measurement, here or in the notes, used r²SCAN's step from the supercell's highest filled level to the valence-band top. None was repeated with the hybrid's own step, which is used here. That step is calculated in our DFT code, and is taken to be the same in VASP."}, "notes": ["Charges from +1 to −1 were calculated, in a supercell of 48 atoms whose images lie 12.0 Å apart. There, at one mean-value k-point, away from Γ, VASP relaxed 13 defect structures with PBEsol, and then, with r²SCAN, the best at each charge that the defect held. A relaxation stops, often at its first step in the second functional, once it is predicted to gain under 4 meV more in the first or 8 meV in the second, and that gain is counted. One that runs out of steps may have up to 50 meV left. The size correction (after Kumagai and Oba) uses a static permittivity of 23 to 26 by axis.", "Only its likeliest places were calculated, so a lower one may have been missed. Only the nearest neighbours are listed, so longer bonds may be left out."], "structure": {"cell": {"a": 4.894, "b": 9.051, "c": 7.909}, "sites": [["Sr", "2a", 0, 0.071, 0], ["Ca", "2a", 0, 0.33, 0.3693], ["Ca", "2b", 0.5, 0.1798, 0.6684], ["Ca", "2b", 0.5, 0.4262, 0.0429], ["Ge", "2a", 0, 0.3563, 0.7557], ["Ge", "2b", 0.5, 0.1489, 0.2795]], "relaxed_in": "r²SCAN", "starting_structure": "a calculated one from the Alexandria database"}, "values": {"host_band_gap_eV": 0.82, "stable_charges": [1, -1], "transition_levels": [{"charges": "+1/-1", "above_valence_band_eV": 0.25, "below_conduction_band_eV": 0.57}]}, "ground_state": {"method": "r²SCAN", "program": "our DFT code", "energy_above_hull_meV_per_atom": 6, "magnetic_order": "none"}, "notes_on_the_results": {"notes": ["VASP then ran HSE06 on two of the defect's structures and on the perfect cell, with the atoms held. Those are the states that were stable in r²SCAN or might become so, and the hybrid hasn't tested any other charge. The valence-band top is the perfect cell's highest level, moved by HSE06's own step from its k-point to the true top, and the gap of 0.8 eV is HSE06's by our DFT code. The step from the perfect cell's highest filled level to the valence-band top is 0.12 eV, by two HSE06 runs in our DFT code on r²SCAN's structures: the perfect supercell at its one k-point, and the crystal's own cell on a k-mesh. Having only one k-point shifts that level, usually downwards through the exact exchange, and counting the step from it cancels that error.", "As the Fermi level rises through the gap, the defect's charge goes from +1 to −1. (+1/−1) lies 0.25 eV above the valence-band top and 0.57 eV below the conduction-band bottom. It takes more than one electron at once (negative U), and there the charge 0 lies 0.24 eV higher by a hydrogen-like estimate.", "Counting from the valence-band top, the study from r²SCAN's energies, in the same gap, has (+1/−1) at 0.20 eV.", "At a charge of +1, it has 1 Ge at 1.66 Å. At a charge of −1, it has 2 Ca at 2.11 to 2.14 Å and 2 Sr at 2.43 Å.", "The remaining notes are on the crystal's structure and ground state.", "At its size, the gap in r²SCAN is typically 20 to 40% too narrow, by our tests, and can be under half the real one."]}, "run_times": {"this_property": ["Our DFT code, r²SCAN single point (12 atoms, 45 k-points): 31 s on 4 vCPUs (Intel Xeon).", "Our DFT code, HSE06 single point with band energies (12 atoms, 54 k-points, bands at 2 k-points): 3.1 min on 16 vCPUs (AMD EPYC).", "Our DFT code, r²SCAN single point with band energies (12 atoms, 72 k-points, bands at 4 k-points): 28 s on 4 vCPUs (Intel Xeon).", "Our DFT code, r²SCAN DFPT Γ-point phonons, permittivity and Born charges with their ground state (12 atoms, 108 k-points, further k-points of its own for the field's response): 2.1 min on 16 vCPUs (AMD EPYC).", "pydefect, finite-size charge corrections, 15 runs: 1 to 3 s each on 4 vCPUs, summing to 29 s.", "Our DFT code, HSE06 single point of the perfect supercell for the step to the valence-band top (48 atoms, 1 k-point): 58 s on 16 vCPUs (Intel Xeon).", "Our DFT code, HSE06 single point with band edges for the step to the valence-band top (12 atoms, 60 k-points): 74 s on 16 vCPUs (Intel Xeon).", "Its runs, timed or not, include those on the perfect crystal, and the semilocal search for the defect's structures."]}}